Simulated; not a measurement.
{"material": "amorphous SiO₂/largely crystalline HfO₂ with an oxide layer of 50% Mg and 50% U", "family": "dipole layers between amorphous silica and largely crystalline hafnia", "design": {"dopant": "U", "codopant": "Mg", "share": 50}, "added_cations_1e14_per_cm2": {"Mg": 3.63, "U": 3.63}, "method": "Learned potentials made this structure. NEP89 quenched the two films, and PET-MAD relaxed them, and then, with every mass set to 25 u, melted the middle of the stack at 5000 K, held it at 3200 K for 4.5 ps, cooled it to 1400 K in 9 ps and then to 100 K, and relaxed it. r²SCAN at 500 eV (PAW, Γ point, dipole correction) then relaxed it for up to 12 steps, towards 0.12 eV/Å. Atoms tagged 0 stayed where the potentials put them, and those tagged 2 moved as one body. The undoped stacks' and crystalline oxides' values were calculated beforehand in the DFT code, with the same PAW files. A threshold shift is the vacuum step of a blank, which is the same stack with a layer of HfO₂, less this stack's.", "check_against_measurements": "This method missed its check: for six elements, differences between mean shifts were 0.32 V off, where 0.25 was allowed and predicting no change gives 0.44. That supports a large change's direction, and not its size. The other quantities are unchecked. No measured shift was compared for U.", "limits": "There is no silicon channel, gate metal or fixed charge, and the layer was put at the interface by hand. The potentials have no explicit long-range electrostatics. PET-MAD's energies favour large dipoles more than r²SCAN's do, so it probably exaggerates differences between layers. The slab's free faces can set its gap. The melt's height is fixed by an assumed volume for each oxide, which the added thickness mostly repeats.", "note": "This is one small glass. Its step scatters from glass to glass by 0.6 to 1.2 V, depending on the layer, so only the mean of many is a prediction. A state's shares are as the DFT code divides it among the atoms, and another division would give other shares.", "zero_of_the_shifts": "The blank only adds HfO₂ to HfO₂, which should shift nothing, yet its vacuum step lies 0.26 ± 0.05 V from that of the stack with no layer, for an unknown cause. So the zero of these shifts is unsure by about that much, and those from the blank were mostly more negative than the measured ones.", "threshold_shift_of_all_cells_V": {"mean": -0.366, "standard_error": 0.068, "cells": 126, "mean_from_the_stack_with_no_layer": -0.092}, "r2SCAN": {"vacuum_step_hafnia_less_silica_eV": -1.521, "slab_gap_eV": 1.806, "highest_filled_state_shares": {"Si": 0.0, "O": 0.95, "Hf": 0.04, "U": 0.01, "Mg": 0.0}, "lowest_empty_state_shares": {"Si": 0.0, "O": 0.12, "Hf": 0.0, "U": 0.87, "Mg": 0.0}, "threshold_shift_V": -0.396, "largest_force_left_eV_per_angstrom": 0.089, "dopants": {"Mg": {"effective_coordination_number": 4.64, "oxygen_bond_angstrom": 2.061, "share_of_its_oxygens_on_Si": 0.47, "share_of_its_oxygens_on_Hf": 0.74}, "U": {"effective_coordination_number": 4.56, "oxygen_bond_angstrom": 2.042, "share_of_its_oxygens_on_Si": 0.43, "share_of_its_oxygens_on_Hf": 0.43}}, "Si_O_Si_bridges": 39, "oxygens_on_one_Si": 19, "O_O_bonds": 0}, "structure_from_the_learned_potentials": {"cell_angstrom": [10.5, 10.5, 29.0], "elements": "Si Si O O Si O Si O O O O O Si O O O Si O O O O Si O O Si O O O O O Si O O O O O O Si O O Si O O O Si O O O O O O Si O Si O O O Si O Si Si O Si Si Si Si Si O Si O Si O O O O Hf O Hf O O Hf O O Hf Hf Hf O Hf Hf O Hf O O O O O O O O Hf Hf O O O Hf Hf O Hf O O O O O Hf O O Hf Hf O O O Hf O O O O O Hf O O O Hf Hf O O O O Hf Hf Hf O O O O U U Mg O O O O O O O O O O U O O O O O Mg O Mg Mg U", "tags": "111011001010100101001111001110011000111011100111001000000111101000000110222122221111121121111222212122212212221121122211112111211122212211212121111111111111111111111111", "positions_angstrom": [[9.627, 8.171, 11.434], [10.223, 10.315, 12.993], [9.315, 7.662, 9.943], [8.092, 8.083, 7.617], [0.34, 3.155, 8.881], [9.833, 5.056, 14.179], [3.524, 4.917, 7.642], [3.116, 3.634, 6.698], [2.152, 9.419, 10.233], [4.098, 6.416, 5.151], [6.082, 1.928, 11.579], [0.769, 2.7, 5.721], [5.597, 0.225, 18.812], [2.774, 8.664, 6.12], [2.64, 6.227, 7.283], [7.755, 1.56, 9.527], [5.498, 5.743, 5.783], [1.004, 4.628, 9.121], [1.29, 6.825, 5.195], [4.812, 10.078, 5.715], [4.066, 7.894, 9.349], [4.663, 1.51, 10.798], [8.848, 7.431, 12.68], [3.329, 2.64, 10.64], [6.309, 0.128, 5.909], [5.06, 5.32, 7.289], [3.458, 6.283, 11.348], [1.26, 10.469, 12.479], [3.626, 5.05, 9.271], [6.863, 2.955, 7.352], [2.055, 2.389, 6.678], [5.185, 1.876, 9.204], [3.759, 2.57, 17.998], [10.346, 6.828, 7.536], [1.585, 2.335, 8.236], [8.13, 5.674, 8.63], [3.249, 8.714, 12.565], [7.419, 6.566, 12.872], [5.941, 7.236, 12.765], [6.619, 6.899, 5.727], [1.896, 9.129, 11.796], [0.35, 2.692, 10.437], [7.691, 5.644, 11.532], [3.594, 10.123, 8.15], [2.75, 7.057, 5.89], [6.853, 3.843, 9.979], [5.872, 6.297, 9.891], [9.355, 9.751, 11.709], [6.418, 1.572, 5.15], [9.166, 7.465, 5.295], [9.586, 1.187, 13.524], [3.431, 10.082, 6.543], [10.021, 4.987, 5.784], [7.791, 7.989, 6.009], [2.642, 0.963, 6.179], [6.151, 4.342, 5.175], [6.517, 0.387, 7.494], [4.282, 6.427, 9.985], [0.706, 7.967, 11.868], [3.636, 9.435, 9.579], [7.364, 2.528, 10.784], [9.66, 3.036, 7.705], [7.188, 5.391, 9.992], [9.029, 7.041, 8.456], [10.364, 6.546, 5.925], [6.956, 3.012, 5.719], [6.589, 1.735, 8.379], [8.534, 3.008, 5.322], [9.867, 3.431, 6.13], [3.446, 4.267, 12.813], [9.59, 1.782, 16.605], [7.341, 9.453, 5.456], [5.95, 7.394, 23.844], [8.342, 9.143, 21.837], [3.142, 0.394, 23.792], [2.869, 2.202, 19.677], [5.621, 2.144, 22.033], [9.759, 0.39, 22.322], [5.95, 0.394, 23.845], [3.093, 9.145, 21.835], [8.408, 9.116, 19.545], [2.021, 0.398, 19.387], [2.045, 6.732, 14.105], [10.466, 7.085, 18.004], [3.279, 2.587, 13.702], [7.094, 9.143, 23.422], [6.702, 3.796, 16.711], [8.29, 2.058, 19.775], [4.508, 7.394, 22.318], [4.276, 3.875, 20.23], [5.429, 7.103, 18.736], [1.253, 2.822, 13.382], [7.508, 5.977, 14.387], [5.621, 5.643, 22.032], [3.092, 2.145, 21.835], [0.7, 0.391, 23.848], [3.092, 5.647, 21.836], [8.986, 5.648, 17.759], [8.39, 3.895, 23.796], [8.212, 4.776, 15.788], [1.846, 5.641, 23.423], [5.95, 3.895, 23.846], [0.371, 9.142, 22.035], [10.23, 7.52, 16.073], [7.095, 5.643, 23.423], [1.845, 2.142, 23.423], [4.984, 9.214, 18.396], [7.095, 2.143, 23.423], [0.7, 3.892, 23.85], [3.141, 3.894, 23.791], [4.045, 7.387, 20.191], [6.565, 2.654, 19.239], [8.342, 2.145, 21.838], [6.393, 1.976, 15.565], [10.118, 9.074, 18.205], [3.142, 7.394, 23.794], [9.758, 7.392, 22.323], [4.509, 3.895, 22.318], [1.693, 3.82, 19.664], [6.439, 5.333, 19.098], [4.557, 2.599, 15.152], [5.273, 3.799, 18.263], [0.37, 5.642, 22.036], [4.648, 5.679, 14.858], [9.586, 7.268, 20.002], [7.778, 9.155, 17.502], [0.37, 2.142, 22.038], [2.812, 5.446, 19.737], [8.267, 1.003, 16.061], [0.186, 0.572, 16.503], [0.702, 7.392, 23.847], [1.847, 9.14, 23.422], [9.758, 3.891, 22.324], [7.766, 8.824, 14.995], [8.391, 7.394, 23.797], [8.391, 0.392, 23.795], [5.788, 0.83, 17.299], [8.24, 5.657, 19.723], [4.51, 0.395, 22.32], [9.383, 9.411, 16.091], [5.62, 9.145, 22.032], [9.522, 0.318, 20.207], [8.342, 5.646, 21.838], [1.695, 6.764, 18.729], [2.028, 4.108, 11.025], [9.73, 3.214, 13.472], [0.08, 7.144, 14.096], [7.042, 0.154, 19.594], [9.8, 3.221, 15.903], [5.963, 0.248, 14.613], [7.733, 3.226, 14.437], [0.758, 5.131, 11.823], [9.127, 3.9, 20.209], [4.528, 8.632, 14.855], [4.577, 10.333, 10.562], [7.085, 7.604, 19.797], [5.999, 7.254, 16.803], [6.092, 9.08, 16.019], [3.978, 1.199, 12.512], [9.554, 1.998, 18.213], [8.548, 2.939, 11.787], [4.114, 5.552, 18.195], [4.518, 0.594, 20.023], [3.246, 9.356, 19.813], [10.275, 9.263, 14.214], [0.325, 0.384, 18.605], [4.67, 9.98, 13.22], [3.888, 6.694, 13.561]]}, "structure_after_r2SCAN": {"cell_angstrom": [10.5, 10.5, 29.0], "elements": "Si Si O O Si O Si O O O O O Si O O O Si O O O O Si O O Si O O O O O Si O O O O O O Si O O Si O O O Si O O O O O O Si O Si O O O Si O Si Si O Si Si Si Si Si O Si O Si O O O O Hf O Hf O O Hf O O Hf Hf Hf O Hf Hf O Hf O O O O O O O O Hf Hf O O O Hf Hf O Hf O O O O O Hf O O Hf Hf O O O Hf O O O O O Hf O O O Hf Hf O O O O Hf Hf Hf O O O O U U Mg O O O O O O O O O O U O O O O O Mg O Mg Mg U", "tags": "111011001010100101001111001110011000111011100111001000000111101000000110222122221111121121111222212122212212221121122211112111211122212211212121111111111111111111111111", "positions_angstrom": [[9.63, 8.131, 11.425], [10.274, 10.273, 12.933], [9.329, 7.642, 9.934], [8.092, 8.083, 7.617], [0.329, 3.127, 8.884], [9.865, 4.995, 14.201], [3.524, 4.917, 7.642], [3.116, 3.634, 6.698], [2.158, 9.298, 10.177], [4.098, 6.416, 5.151], [6.088, 1.892, 11.568], [0.769, 2.7, 5.721], [5.585, 0.102, 18.657], [2.774, 8.664, 6.12], [2.64, 6.227, 7.283], [7.764, 1.532, 9.508], [5.498, 5.743, 5.783], [0.971, 4.624, 9.147], [1.29, 6.825, 5.195], [4.812, 10.078, 5.715], [4.126, 7.864, 9.296], [4.66, 1.472, 10.792], [8.848, 7.383, 12.654], [3.334, 2.585, 10.692], [6.309, 0.128, 5.909], [5.06, 5.32, 7.289], [3.365, 6.27, 11.276], [1.303, 10.394, 12.402], [3.626, 4.999, 9.263], [6.863, 2.955, 7.352], [2.055, 2.389, 6.678], [5.184, 1.854, 9.206], [3.734, 2.368, 17.821], [10.346, 6.828, 7.536], [1.585, 2.335, 8.236], [8.13, 5.674, 8.63], [3.256, 8.62, 12.511], [7.433, 6.501, 12.839], [5.955, 7.171, 12.72], [6.619, 6.899, 5.727], [1.908, 9.032, 11.743], [0.389, 2.669, 10.445], [7.731, 5.589, 11.5], [3.594, 10.123, 8.15], [2.75, 7.057, 5.89], [6.85, 3.808, 9.96], [5.853, 6.226, 9.929], [9.38, 9.715, 11.668], [6.418, 1.572, 5.15], [9.166, 7.465, 5.295], [9.685, 1.176, 13.442], [3.431, 10.082, 6.543], [10.021, 4.987, 5.784], [7.791, 7.989, 6.009], [2.642, 0.963, 6.179], [6.151, 4.342, 5.175], [6.517, 0.387, 7.494], [4.273, 6.405, 9.959], [0.709, 7.881, 11.848], [3.651, 9.389, 9.55], [7.357, 2.491, 10.757], [9.66, 3.036, 7.705], [7.194, 5.354, 9.976], [9.029, 7.041, 8.456], [10.364, 6.546, 5.925], [6.956, 3.012, 5.719], [6.589, 1.735, 8.379], [8.534, 3.008, 5.322], [9.867, 3.431, 6.13], [3.441, 4.275, 12.761], [9.616, 1.64, 16.456], [7.341, 9.453, 5.456], [5.9, 7.214, 23.672], [8.292, 8.963, 21.665], [3.092, 0.213, 23.62], [2.838, 2.038, 19.509], [5.571, 1.964, 21.861], [9.709, 0.21, 22.15], [5.9, 0.214, 23.672], [3.043, 8.965, 21.663], [8.381, 8.95, 19.408], [1.992, 0.234, 19.241], [2.084, 6.647, 14.1], [10.456, 6.934, 17.881], [3.35, 2.565, 13.653], [7.044, 8.963, 23.25], [6.776, 3.606, 16.587], [8.229, 1.883, 19.611], [4.458, 7.214, 22.145], [4.247, 3.702, 20.038], [5.407, 6.917, 18.552], [1.325, 2.748, 13.431], [7.513, 5.861, 14.32], [5.571, 5.463, 21.86], [3.042, 1.965, 21.663], [0.65, 0.21, 23.676], [3.042, 5.467, 21.663], [8.979, 5.494, 17.609], [8.34, 3.714, 23.624], [8.26, 4.675, 15.714], [1.796, 5.461, 23.25], [5.9, 3.715, 23.674], [0.321, 8.962, 21.862], [10.207, 7.381, 15.949], [7.045, 5.463, 23.25], [1.795, 1.961, 23.25], [4.99, 9.069, 18.234], [7.045, 1.962, 23.251], [0.65, 3.712, 23.678], [3.091, 3.713, 23.618], [4.023, 7.206, 20.009], [6.476, 2.413, 19.07], [8.292, 1.965, 21.666], [6.494, 1.876, 15.36], [10.109, 8.914, 18.08], [3.092, 7.214, 23.621], [9.708, 7.211, 22.15], [4.459, 3.714, 22.146], [1.666, 3.655, 19.471], [6.408, 5.142, 18.922], [4.652, 2.566, 15.062], [5.246, 3.61, 18.065], [0.32, 5.461, 21.864], [4.651, 5.569, 14.814], [9.566, 7.087, 19.846], [7.78, 9.059, 17.367], [0.32, 1.962, 21.865], [2.797, 5.268, 19.56], [8.3, 0.86, 15.882], [0.204, 0.426, 16.394], [0.652, 7.211, 23.675], [1.797, 8.96, 23.249], [9.708, 3.711, 22.151], [7.76, 8.711, 14.876], [8.341, 7.214, 23.625], [8.341, 0.212, 23.623], [5.812, 0.663, 17.118], [8.199, 5.484, 19.564], [4.46, 0.215, 22.147], [9.403, 9.276, 15.989], [5.57, 8.964, 21.86], [9.485, 0.157, 20.047], [8.292, 5.466, 21.665], [1.692, 6.601, 18.551], [2.056, 4.144, 10.973], [9.825, 3.21, 13.337], [0.131, 7.04, 14.004], [7.013, -0.026, 19.457], [9.853, 3.088, 15.786], [5.99, 0.13, 14.466], [7.826, 3.141, 14.292], [0.692, 4.964, 11.94], [9.06, 3.722, 20.034], [4.527, 8.522, 14.769], [4.568, 10.289, 10.558], [7.07, 7.416, 19.596], [6.013, 7.149, 16.651], [6.111, 9.007, 15.924], [4.008, 1.138, 12.504], [9.501, 1.836, 18.059], [8.565, 2.892, 11.727], [4.093, 5.371, 18.003], [4.487, 0.427, 19.858], [3.226, 9.19, 19.639], [10.307, 9.206, 14.137], [0.29, 0.235, 18.481], [4.676, 9.883, 13.131], [3.915, 6.607, 13.527]]}, "run_times": ["melt and quench of 2 cells with the learned potential PET-MAD, 64 runs (168 atoms): 2,465 to 4,937 s each on 4 vCPUs (AMD EPYC, Intel Xeon).", "r²SCAN relaxation, 128 runs (168 atoms): 427 to 2,432 s each on 16 vCPUs (AMD EPYC, Intel Xeon).", "HSE06 single point, 4 runs (168 atoms): 837 to 1,033 s each on 16 vCPUs (AMD EPYC)."]}